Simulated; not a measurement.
{"formula": "Ce2HfVN5", "space_group": "Cmc2_1", "property": "orbital make-up of the electronic states", "method": {"name": "r²SCAN, with Löwdin's projections of the states", "program": "our DFT code", "known_error": "In our tests on 61 crystals, our DFT code and VASP agreed within 0.05 eV on a centre and 1 point on a share nine times in ten, but another choice of orbitals often changes a share by 10 to 60% of itself, and typically moves a centre by 0.1 eV, or by 0.3 for an early metal's d and 0.7 for a metal's p."}, "notes": ["Our DFT code projects the states on free atoms' orbitals, made orthogonal by Löwdin's method, and our own script averages over energy, so counts and shares are approximate.", "A shell's centre is the mean energy of the middle 80% of its filled states, over all its element's atoms, and its marks are the means around their 10% and 90% points. Its count includes its share of the bonds, so a formally empty shell has one too.", "What a shell has below the lowest energy that is counted, as in the 2s bands of N, O and F, is left out, so its count can be short.", "Energies are from the Fermi level, and states are counted down to −12 eV. A shell may have gaps between its marks, so its centre is a mean and needn't be a level. Weight in a distant band can pull a mark far out, and the centre too.", "Densities of states are of both spins, and are converged to about 5%, except beside narrow peaks and in dips. Those at the Fermi level are averaged over about 0.1 eV, so beside a steep edge they take in its tail.", "The rest of the states lies in shells that aren't named, such as most elements' outer s, or in no orbital, as between the atoms. Most metals' empty p shells aren't projected on, so their neighbours' counts and shares take in part of that weight.", "The d shell of Ce is wide enough to take in part of the neighbours' states, so its weight in the filled states and at the Fermi level can be too high.", "These states are calculated without spin–orbit coupling, which would split Ce 4f and Hf 5d.", "The remaining notes are on the crystal's structure and ground state.", "r²SCAN leaves the 4f electron of trivalent Ce at the Fermi level, which can make an insulator a metal. A partly filled 4f shell has several states in r²SCAN, and a calculation can end in one that is up to 0.1 eV per atom above the lowest.", "r²SCAN can give a metal moments that are too large, or that the real one lacks, and can choose the wrong order."], "structure": {"cell": {"a": 3.341, "b": 13.362, "c": 10.349}, "sites": [["Ce", "4a", 0, 0.1108, 0], ["Ce", "4a", 0, 0.1435, 0.392], ["Hf", "4a", 0, 0.21, 0.6831], ["V", "4a", 0, 0.4828, 0.2282], ["N", "4a", 0, 0.0442, 0.6505], ["N", "4a", 0, 0.2837, 0.0347], ["N", "4a", 0, 0.3152, 0.3131], ["N", "4a", 0, 0.3702, 0.6891], ["N", "4a", 0, 0.4909, 0.899]], "relaxed_in": "r²SCAN", "starting_structure": "a calculated one from the Alexandria database"}, "values": {"filled_shells": {"Ce 5d": {"electrons_per_atom": 1.6, "centre_eV": -3.81, "lower_mark_eV": -5.5, "upper_mark_eV": -1.7}, "Ce 4f": {"electrons_per_atom": 1.0, "centre_eV": -1.32, "lower_mark_eV": -3.7, "upper_mark_eV": -0.1}, "Hf 5d": {"electrons_per_atom": 2.0, "centre_eV": -3.96, "lower_mark_eV": -5.5, "upper_mark_eV": -1.9}, "V 3d": {"electrons_per_atom": 3.2, "centre_eV": -3.81, "lower_mark_eV": -5.5, "upper_mark_eV": -0.5}, "N 2p": {"electrons_per_atom": 4.0, "centre_eV": -3.66, "lower_mark_eV": -5.4, "upper_mark_eV": -2.1}}, "states_at_the_fermi_level_per_eV_per_atom": 0.49, "mean_states_per_eV_per_atom_in_ranges_from_the_fermi_level": {"−1.5 to 0 eV": 0.16, "−0.3 to 0 eV": 0.51, "0 to 0.3 eV": 0.66, "0 to 1.5 eV": 1.98}, "shares_at_the_fermi_level_percent": {"Ce 4f": 68, "V 3d": 13, "Ce 5d": 8, "N 2p": 6, "Hf 5d": 4, "the rest": 1}, "states_at_the_fermi_level_per_eV_per_atom_of_its_element": {"Ce 5d": 0.18, "Ce 4f": 1.51, "Hf 5d": 0.17, "V 3d": 0.59, "N 2p": 0.049}}, "ground_state": {"method": "r²SCAN", "program": "our DFT code", "energy_above_hull_meV_per_atom": 58, "magnetic_order": "ferromagnetic"}, "notes_on_the_results": {"notes": ["Within 1.5 eV of the Fermi level the density of states, per eV and atom and averaged over about 0.1 eV, is highest (3.07) at +1.00 eV. It stays above half of that from +0.43 to +1.48 eV. Unaveraged, it is under 0.002, as in a gap or a very light band, from about −1.18 to −0.68 eV."]}, "run_times": {"this_property": ["Our DFT code, r²SCAN single point with density of states (18 atoms, 484 k-points, 2,800-point k-mesh for the density of states, spin-polarised): 21 min on 16 vCPUs (Intel Xeon)."]}}